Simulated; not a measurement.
{"subject": "A step of wet etching: the Hf–N bond of Hf(NH₂)₃–NHHf(NH₂)₃, attacked in water by HF with H₃O⁺, with 3 further water molecules", "context": "The cluster is a free molecule that stands for one site of a nitrogen-rich nitride of Hf, with no lattice to hold it. A metal starts with at most four neighbours here, fewer than it has in many solids, and so may react far more easily than its film. Its levels include its uptake of water, which is taken to be fast, so they aren't like for like with a nonmetal's. It can take up only the case's own few waters, which it shares with any second metal, so it may still have too few. The etchant is met in acidified HF. Clusters and etchants are crossed systematically, so this needn't be a workable etch, and one step's rate isn't a film's etch rate.", "cluster_smiles": "[NH2][Hf]([NH2])([NH2])[NH:2][Hf:1]([NH2])([NH2])[NH2]", "etchant_smiles": "[FH:3].[OH3+]", "numbered_atoms": "1 is the centre, 2 leaves it, and 3 or an atom like it attacks. Protons on N, O, S and halogens are free to move, so the names are of the starting forms.", "total_charge": 1, "method": {"search": "A learned potential (OrbMol-v2), with a correction for the solvent that we fitted to DFT, searched at random for the complexes, intermediates and saddles, with protons passing directly or by way of the other molecules. It kept only paths on which the named etchant breaks the named bond, though a water may bind the centre too, and which leave the cluster's other bonds whole. So an attack by another of the molecules, on another bond or on a capping group may be faster. It also left out structures with a further bridge to a metal, which can be much lower. Most of that search ran on a quicker network that we taught to copy the potential, which then refined the lowest. A second search tried more of the waters on each metal, and other ways of sharing them and their protons, at the minima and saddles of the likelier paths, and a third did so again at those that then seemed to decide the barrier. DFT converged those that seemed clearly lower, and ωB97M-V chose among them. B3LYP-D4 binds each of a metal's ligands about 10 kJ/mol more weakly than ωB97M-V. That, and its liking for H₃O⁺, were then allowed for in choosing those forms, the paths and the side wells. All structures are closed shells, so no path by way of radicals, or of the solid's own electrons and holes, was searched.", "structures_and_vibrations": "B3LYP-D4 in PySCF, in a C-PCM continuum of water with SMD's radii (but at least 2 Å for metals), then converged the lowest candidates, followed each saddle downhill to both its ends by relaxations in short steps, and gave the vibrations, by differences of its forces. Its basis is def2-SVP on H to F, and def2-TZVP on heavier atoms without the main groups' f functions, with diffuse functions on N, chalcogens and halogens. Every structure, vibration and energy here is from DFT or beyond. ", "energies": "Final energies are single points by PySCF, in the def2-TZVPD basis with density fitting, in SMD's continuum of water at 25 °C, with SMD18's radii for Br and I and at least 2 Å for each metal. Elements past Kr have def2's scalar-relativistic core potentials, and there is no other relativity, no spin–orbit coupling and no counterpoise correction. The second continuum is C-PCM, with 1.2 times the van der Waals radii (1.32 Å for H, and at least 2.4 Å for metals) and no surface tensions. The values in a vacuum are on the same structures. There most ions with two or more negative charges don't bind their last electrons, which only the basis holds in. CCSD(T) is a composite estimate of its basis limit in a vacuum, with ωB97M-V's solvation energy added: Hartree–Fock in quadruple zeta, MP2's correlation extrapolated from triple and quadruple zeta (both by PySCF), and Psi4's DLPNO-CCSD(T) less its local MP2 in triple zeta, with its normal cut-offs, but for a tight one on pairs and looser ones on triples. The bases are jun-cc-pV(n+d)Z for H, B to F and Al to Cl, cc-pwCVnZ for the d block, and aug-cc-pwCVnZ less its highest diffuse shell for the heavier p block, with core potentials from Cu on. The d block's outer cores and the heavier p block's d shells are correlated, and other cores are frozen. On 14 small reactions of ours, the local approximation was 0.014 eV (0.6% of their mean size) from canonical CCSD(T) on average, and at most 0.04 eV (3%), and bound every complex a little too weakly.", "charges_and_bond_orders": "Charges, Wiberg's bond orders (both in intrinsic atomic orbitals) and frontier levels are ωB97M-V's in SMD. Atoms are numbered by their lines in that point's own structure, and angles are in degrees.", "free_energies": "A free energy adds to each method's energy the zero-point and thermal terms of a rigid rotor and harmonic oscillator, with Grimme's free-rotor entropy for soft modes, at 1 mol/L. Each state is the lowest arrangement that was found for it, with no symmetry number or entropy of conformers, so values are for one bond. Changes of conformer and of hydrogen bonds, the moves of protons away from an intermediate's centre or within the reactants' and products' complexes, and a metal's uptake of water are all taken to be fast.", "barriers_and_rates": "The barrier is the largest rise in free energy along the path, from the separate reactants, their complex, or any intermediate that is reached before that rise's top. B3LYP-D4, with estimated thermal terms, judges which minima off the path are so reached. But where such a minimum seemed deep enough to raise the barrier, and its way in lay within about 30 kJ/mol of that top, ωB97M-V at 25 °C settles it for all methods. Every method's barrier is along the path that is lowest by ωB97M-V, which needn't be its own lowest. Rates are Eyring's, with no tunnelling or recrossing. The continuum is that of pure water at 25 °C at every temperature, which is a rough stand-in for a hot or concentrated bath, and its own entropy is counted in the energy. Bringing molecules together costs a gas's entropy here, so a barrier from the separate reactants probably grows too fast with temperature, by roughly 15 kJ/mol in 100 K, and these rates give no reliable activation energy."}, "known_errors": "These calculations missed their check against measurements, in every method. On 31 measured rates of molecules in water, ωB97M-V's barriers are 13 kJ/mol (17%) off on average, which is over a hundredfold in rate. It orders 49 of 53 clearly different pairs of molecules' rates rightly, but its differences are about as far off as the measured ones are large. Against 19 etch rates of Si, Ge and their compounds, each taken as one site's barrier, it's 27 kJ/mol (30%) off, and orders only 16 of 21 clear pairs rightly, so it doesn't predict selectivities. Its 22 activation energies are 30 kJ/mol (51%) too low on average. No molecule tested an oxidation, fluoride's attack on Si, or any bond of Si or Ge but Si–O, and nothing tested HfO₂, ZrO₂, a low-k film or any III–V compound but AlN. For metals, ωB97M-V's barriers are 15 kJ/mol (29%) too low on average for eight exchanges on dissolved Al and Ga. Against nine etch rates of metals' oxides they are 44 (54%) too low, and order only 8 of 14 clear pairs rightly. In our own tests, three new searches in place of the one, with an earlier and less thorough way of following them up, moved 102 barriers by 4 kJ/mol (6%) on average, 13 of them by over 10, and by at most 26. Converging and vibrating the structures again in a triple-zeta basis on every atom moved 21 smaller cases' barriers by 1.2 kJ/mol (1.4%) on average, and by at most 4. The forces leave out the grid's response. Adding it, on a finer grid, moved 34 structures' free energies by 0.3 kJ/mol on average (0.4% of a typical barrier), and by at most 3.", "separate_reactants": {"about": "The zero of every level is the cluster alone at 1 mol/L, and the etchant together with its waters at 1 mol/L, each in the continuum. That leaves out the coming together of HF and H₃O⁺ from a dilute bath, whose free energy is +21 kJ/mol by ωB97M-V at 1 mol/L, from three waters round each. Its metal has taken up no more water there, so the other levels include any that it then binds.", "cluster": {"centre": "Hf6", "centre's_charge": 1.6, "centre's_neighbours": [{"atoms": "Hf6–N5", "group": "NH(Hf), which leaves", "length_ang": 2.068, "bond_order": 0.91, "charge": -1.07, "hydrogen_bonds_accepted": 0}, {"atoms": "Hf6–N7", "group": "NH₂", "length_ang": 2.078, "bond_order": 0.91, "charge": -1.01, "hydrogen_bonds_accepted": 0, "angle_from_the_leaving_atom": 111}, {"atoms": "Hf6–N8", "group": "NH₂", "length_ang": 2.075, "bond_order": 0.92, "charge": -1.01, "hydrogen_bonds_accepted": 0, "angle_from_the_leaving_atom": 110}, {"atoms": "Hf6–N9", "group": "NH₂", "length_ang": 2.07, "bond_order": 0.95, "charge": -1.0, "hydrogen_bonds_accepted": 0, "angle_from_the_leaving_atom": 111}], "highest_filled_eV": -8.891, "lowest_empty_eV": 0.683}, "etchant_with_its_waters": {"molecules": "HF + H₃O⁺ + 3 H₂O", "highest_filled_eV": -12.274, "imaginary_modes_counted_as_real_per_cm": ["30i"]}}, "mechanism": "binding first: the metal takes a new group, beside its waters or in place of one, and the bond breaks afterwards", "lowest_path_found": [{"point": "the reactants' complex", "molecules": "Hf₂H₂₃N₇O₄²⁺ + F⁻", "free_energy_at_25_C_kJ_per_mol": {"ωB97M-V": -598.9, "PBE0-D3(BJ)": -568.0, "r²SCAN-D4": -589.6, "LC-ωPBE-D3(BJ)": -622.0, "ωB97M-V in C-PCM": -616.5}, "energy_without_thermal_terms_by_ωB97M-V_kJ_per_mol": -720.2, "centre": "Hf6", "centre's_charge": 1.62, "centre's_neighbours": [{"atoms": "Hf6–N5", "group": "NH(Hf), which leaves", "length_ang": 2.071, "bond_order": 0.91, "charge": -1.03, "hydrogen_bonds_accepted": 0}, {"atoms": "Hf6–N7", "group": "NH₃", "length_ang": 2.393, "bond_order": 0.34, "charge": -0.8, "hydrogen_bonds_accepted": 0, "angle_from_the_leaving_atom": 87}, {"atoms": "Hf6–N8", "group": "NH₃", "length_ang": 2.439, "bond_order": 0.3, "charge": -0.8, "hydrogen_bonds_accepted": 0, "angle_from_the_leaving_atom": 166}, {"atoms": "Hf6–N9", "group": "NH₃", "length_ang": 2.375, "bond_order": 0.35, "charge": -0.81, "hydrogen_bonds_accepted": 0, "angle_from_the_leaving_atom": 94}, {"atoms": "Hf6–O11", "group": "OH", "length_ang": 2.019, "bond_order": 0.86, "charge": -0.86, "hydrogen_bonds_accepted": 0, "angle_from_the_leaving_atom": 100}, {"atoms": "Hf6–O13", "group": "OH", "length_ang": 2.007, "bond_order": 0.87, "charge": -0.87, "hydrogen_bonds_accepted": 1, "angle_from_the_leaving_atom": 102}]}, {"point": "saddle 1", "what": "Between the two ends of its descents, Hf6–F10 forms.", "unstable_mode_per_cm": "122i", "that_mode_mostly_changes": ["Hf6–F10"], "free_energy_at_25_C_kJ_per_mol": {"ωB97M-V": -572.6, "PBE0-D3(BJ)": -540.5, "r²SCAN-D4": -562.8, "LC-ωPBE-D3(BJ)": -599.4, "ωB97M-V in C-PCM": -578.1}, "energy_without_thermal_terms_by_ωB97M-V_kJ_per_mol": -710.5, "centre": "Hf6", "centre's_charge": 1.72, "centre's_neighbours": [{"atoms": "Hf6–N5", "group": "NH₂(Hf), which leaves", "length_ang": 2.23, "bond_order": 0.54, "charge": -0.95, "hydrogen_bonds_accepted": 0}, {"atoms": "Hf6–N7", "group": "NH₃", "length_ang": 2.417, "bond_order": 0.33, "charge": -0.81, "hydrogen_bonds_accepted": 0, "angle_from_the_leaving_atom": 83}, {"atoms": "Hf6–N8", "group": "NH₃", "length_ang": 2.331, "bond_order": 0.38, "charge": -0.82, "hydrogen_bonds_accepted": 0, "angle_from_the_leaving_atom": 91}, {"atoms": "Hf6–N9", "group": "NH₃", "length_ang": 2.373, "bond_order": 0.37, "charge": -0.79, "hydrogen_bonds_accepted": 0, "angle_from_the_leaving_atom": 163}, {"atoms": "Hf6–F10", "group": "F", "length_ang": 2.948, "bond_order": 0.09, "charge": -0.77, "hydrogen_bonds_accepted": 2, "angle_from_the_leaving_atom": 68}, {"atoms": "Hf6–O11", "group": "OH", "length_ang": 2.005, "bond_order": 0.89, "charge": -0.89, "hydrogen_bonds_accepted": 0, "angle_from_the_leaving_atom": 108}, {"atoms": "Hf6–O13", "group": "OH", "length_ang": 1.99, "bond_order": 0.93, "charge": -0.82, "hydrogen_bonds_accepted": 0, "angle_from_the_leaving_atom": 98}]}, {"point": "intermediate 1", "what": "an intermediate with the bond whole, and a new group other than water on the metal", "molecules": "Hf₂H₂₃N₇O₄F⁺", "free_energy_at_25_C_kJ_per_mol": {"ωB97M-V": -659.5, "PBE0-D3(BJ)": -619.0, "r²SCAN-D4": -646.9, "LC-ωPBE-D3(BJ)": -680.5, "ωB97M-V in C-PCM": -662.8}, "energy_without_thermal_terms_by_ωB97M-V_kJ_per_mol": -798.1, "centre": "Hf6", "centre's_charge": 1.67, "centre's_neighbours": [{"atoms": "Hf6–N5", "group": "NH₂(Hf), which leaves", "length_ang": 2.282, "bond_order": 0.5, "charge": -0.93, "hydrogen_bonds_accepted": 0}, {"atoms": "Hf6–N7", "group": "NH₃", "length_ang": 2.43, "bond_order": 0.35, "charge": -0.78, "hydrogen_bonds_accepted": 0, "angle_from_the_leaving_atom": 140}, {"atoms": "Hf6–N8", "group": "NH₃", "length_ang": 2.4, "bond_order": 0.36, "charge": -0.78, "hydrogen_bonds_accepted": 0, "angle_from_the_leaving_atom": 142}, {"atoms": "Hf6–N9", "group": "NH₃", "length_ang": 2.388, "bond_order": 0.38, "charge": -0.79, "hydrogen_bonds_accepted": 0, "angle_from_the_leaving_atom": 73}, {"atoms": "Hf6–F10", "group": "F", "length_ang": 2.053, "bond_order": 0.58, "charge": -0.6, "hydrogen_bonds_accepted": 1, "angle_from_the_leaving_atom": 76}, {"atoms": "Hf6–O11", "group": "OH", "length_ang": 2.047, "bond_order": 0.78, "charge": -0.9, "hydrogen_bonds_accepted": 0, "angle_from_the_leaving_atom": 85}, {"atoms": "Hf6–O13", "group": "OH", "length_ang": 2.064, "bond_order": 0.71, "charge": -0.88, "hydrogen_bonds_accepted": 1, "angle_from_the_leaving_atom": 111}]}, {"point": "saddle 2", "what": "Between the two ends of its descents, Hf6–N5 breaks.", "unstable_mode_per_cm": "86i", "that_mode_mostly_changes": ["N5–Hf6"], "free_energy_at_25_C_kJ_per_mol": {"ωB97M-V": -615.5, "PBE0-D3(BJ)": -577.7, "r²SCAN-D4": -608.8, "LC-ωPBE-D3(BJ)": -633.8, "ωB97M-V in C-PCM": -625.0}, "energy_without_thermal_terms_by_ωB97M-V_kJ_per_mol": -739.5, "centre": "Hf6", "centre's_charge": 1.72, "centre's_neighbours": [{"atoms": "Hf6–N5", "group": "NH₂(Hf), which leaves", "length_ang": 3.309, "bond_order": 0.09, "charge": -0.98, "hydrogen_bonds_accepted": 0}, {"atoms": "Hf6–N7", "group": "NH₃", "length_ang": 2.372, "bond_order": 0.36, "charge": -0.79, "hydrogen_bonds_accepted": 0, "angle_from_the_leaving_atom": 137}, {"atoms": "Hf6–N8", "group": "NH₃", "length_ang": 2.414, "bond_order": 0.33, "charge": -0.8, "hydrogen_bonds_accepted": 0, "angle_from_the_leaving_atom": 136}, {"atoms": "Hf6–N9", "group": "NH₃", "length_ang": 2.416, "bond_order": 0.33, "charge": -0.8, "hydrogen_bonds_accepted": 0, "angle_from_the_leaving_atom": 127}, {"atoms": "Hf6–F10", "group": "F", "length_ang": 2.003, "bond_order": 0.66, "charge": -0.59, "hydrogen_bonds_accepted": 0, "angle_from_the_leaving_atom": 68}, {"atoms": "Hf6–O11", "group": "OH", "length_ang": 1.99, "bond_order": 0.89, "charge": -0.88, "hydrogen_bonds_accepted": 0, "angle_from_the_leaving_atom": 74}, {"atoms": "Hf6–O13", "group": "OH", "length_ang": 1.983, "bond_order": 0.91, "charge": -0.89, "hydrogen_bonds_accepted": 0, "angle_from_the_leaving_atom": 69}]}, {"point": "the products' complex", "molecules": "HfH₁₃N₄O₂⁺ + HfH₁₀N₃O₂F", "free_energy_at_25_C_kJ_per_mol": {"ωB97M-V": -639.7, "PBE0-D3(BJ)": -612.3, "r²SCAN-D4": -637.2, "LC-ωPBE-D3(BJ)": -666.1, "ωB97M-V in C-PCM": -646.4}, "energy_without_thermal_terms_by_ωB97M-V_kJ_per_mol": -774.9, "centre": "Hf6", "centre's_charge": 1.62, "centre's_neighbours": [{"atoms": "Hf6–N5", "group": "NH₃(Hf), which leaves", "length_ang": 4.129, "bond_order": 0, "charge": -0.8, "hydrogen_bonds_accepted": 0}, {"atoms": "Hf6–N7", "group": "NH₃", "length_ang": 2.385, "bond_order": 0.34, "charge": -0.81, "hydrogen_bonds_accepted": 0}, {"atoms": "Hf6–N8", "group": "NH₃", "length_ang": 2.548, "bond_order": 0.24, "charge": -0.82, "hydrogen_bonds_accepted": 0}, {"atoms": "Hf6–N9", "group": "NH₃", "length_ang": 2.364, "bond_order": 0.36, "charge": -0.81, "hydrogen_bonds_accepted": 0}, {"atoms": "Hf6–F10", "group": "F", "length_ang": 2.023, "bond_order": 0.63, "charge": -0.61, "hydrogen_bonds_accepted": 0}, {"atoms": "Hf6–O11", "group": "OH", "length_ang": 2.047, "bond_order": 0.79, "charge": -0.9, "hydrogen_bonds_accepted": 0}, {"atoms": "Hf6–O13", "group": "O", "length_ang": 1.888, "bond_order": 1.36, "charge": -0.96, "hydrogen_bonds_accepted": 2}]}], "barrier": {"at_25_C_kJ_per_mol": {"ωB97M-V": 44.1, "PBE0-D3(BJ)": 41.3, "r²SCAN-D4": 38.1, "LC-ωPBE-D3(BJ)": 46.6, "ωB97M-V in C-PCM": 38.4}, "range_over_the_methods_kJ_per_mol": 8.5, "that_range_as_percent_of_ωB97M-V's_barrier": 19, "by_ωB97M-V_it_runs": "from intermediate 1 to saddle 2", "its_parts_by_ωB97M-V_kJ_per_mol": {"energy_in_a_vacuum": 95.9, "the_continuum": -37.3, "zero_point_energy": -8.9, "thermal_enthalpy": 1.6, "minus_T_times_entropy": -7.2}, "the_same_rise_by_the_structures'_B3LYP-D4_kJ_per_mol": 36.2}, "rates": [{"celsius": 25, "barrier_by_ωB97M-V_kJ_per_mol": 44.1, "log10_of_the_rate_per_second_with_1_mol_per_L_of_etchant_with_its_parts_together": {"ωB97M-V": 5.1, "PBE0-D3(BJ)": 5.6, "r²SCAN-D4": 6.1, "LC-ωPBE-D3(BJ)": 4.6, "ωB97M-V in C-PCM": 6.1}}, {"celsius": 80, "barrier_by_ωB97M-V_kJ_per_mol": 43.5, "log10_of_the_rate_per_second_with_1_mol_per_L_of_etchant_with_its_parts_together": {"ωB97M-V": 6.4, "PBE0-D3(BJ)": 6.8, "r²SCAN-D4": 7.3, "LC-ωPBE-D3(BJ)": 6.0, "ωB97M-V in C-PCM": 6.9}}], "net_reaction": {"about": "That bond's reaction with the neutral reagent, between separate molecules in the continuum with no explicit water, each at 1 mol/L but for water, which is pure. Against eight measured equilibria, ωB97M-V's net reactions are 28 kJ/mol (109%) too favourable for the four in which HF replaces a borate's OH, and 6 (47%) off on average for the rest. Against the NBS tables (Wagman et al., J. Phys. Chem. Ref. Data 11, Suppl. 2, 1982), ωB97M-V in SMD hydrates a lone HF 14 kJ/mol (43%) too weakly, and a water 4 kJ/mol (16%) too strongly, which by itself makes the side with HF too high.", "smiles": "F + [NH2][Hf]([NH2])([NH2])[NH][Hf]([NH2])([NH2])[NH2] >> [NH2][Hf]([NH2])([NH2])[F] + [NH2][Hf]([NH2])([NH2])[NH2]", "free_energy_at_25_C_kJ_per_mol": {"ωB97M-V": -117.2, "PBE0-D3(BJ)": -113.2, "r²SCAN-D4": -119.0, "LC-ωPBE-D3(BJ)": -120.9, "CCSD(T)": -110.4, "ωB97M-V in C-PCM": -110.5}, "energy_without_thermal_terms_by_ωB97M-V_kJ_per_mol": -106.4}, "other_saddles_or_held_points": {"about": "These are the structures' own B3LYP-D4 energies, with no thermal terms, above the reactants' complex. None is on the paths above.", "list": [{"between": ["intermediate 1", "an intermediate with the bond whole, and a new group other than water on the metal"], "is_a_saddle": true, "energy_kJ_per_mol": -15.5, "changing_bonds_ang": ["N–H 1.44", "O–H 1.12"]}]}, "starts_in_the_search": 10283, "series": ["M(NH₂)₃–NHM(NH₂)₃, in which what changes is the element M", "Hf(NH₂)₃–NHHf(NH₂)₃ with each etchant"], "structures_ang": {"the separate cluster": ["N -1.636 -1.747 -0.387", "Hf -1.432 -0.371 1.144", "N -0.614 -1.346 2.783", "N -3.282 0.423 1.657", "N -0.098 1.051 0.463", "Hf 1.358 0.716 -0.966", "N 2.168 -1.188 -0.769", "N 0.540 0.934 -2.861", "N 2.884 2.105 -0.796", "H -1.476 -2.754 -0.355", "H -1.847 -1.484 -1.351", "H 0.381 -1.440 2.992", "H -1.143 -1.744 3.560", "H -3.407 1.201 2.308", "H -4.195 0.182 1.270", "H -0.136 1.984 0.888", "H 3.156 -1.442 -0.781", "H 1.620 -2.030 -0.587", "H 0.810 0.411 -3.695", "H -0.271 1.509 -3.093", "H 3.250 2.737 -1.508", "H 3.370 2.293 0.083"], "the reactants' complex": ["N 0.326 0.097 -2.555", "Hf -1.372 0.884 -1.108", "N -2.038 1.863 -3.233", "N -2.555 -0.936 -2.170", "N -0.867 -0.511 0.345", "Hf 0.984 -0.997 1.135", "N -0.119 -1.302 3.236", "N 2.858 -1.544 2.597", "N 1.281 1.109 2.192", "F 2.397 2.363 -0.110", "O 1.036 -2.979 0.751", "O -0.129 2.387 -0.725", "O 2.224 -0.235 -0.248", "O -3.142 1.580 -0.440", "H 1.115 -0.125 -1.929", "H 0.662 0.799 -3.219", "H -3.054 1.962 -3.309", "H -3.853 2.104 -0.828", "H -1.950 -1.729 -2.398", "H -3.063 -0.706 -3.028", "H -1.653 -1.078 0.683", "H -0.841 -0.592 3.386", "H -0.601 -2.206 3.261", "H 3.200 -0.794 3.204", "H 2.665 -2.341 3.211", "H 1.720 1.737 1.494", "H 1.652 -3.666 1.035", "H 2.392 0.747 -0.270", "H 0.391 1.537 2.457", "H 3.655 -1.822 2.017", "H 0.483 -1.279 4.065", "H -1.653 2.808 -3.321", "H 1.868 1.127 3.029", "H 0.127 -0.746 -3.099", "H -3.256 -1.298 -1.516", "H -1.736 1.354 -4.068", "H 0.846 2.423 -0.525"], "saddle 1": ["N -1.139 -0.432 -3.359", "Hf -0.670 1.050 -1.375", "N -2.500 2.238 -2.271", "N -2.479 -0.228 -0.558", "N 0.576 -0.749 -0.734", "Hf 1.393 -1.170 1.298", "N 2.147 1.121 1.143", "N -0.316 0.075 2.277", "N 2.190 -0.925 3.519", "F -1.361 -2.178 1.001", "O 0.914 -3.059 1.770", "O 0.669 1.926 -2.632", "O 3.269 -1.569 0.766", "O -0.484 2.096 0.173", "H -1.601 0.053 -4.133", "H -1.712 -1.257 -3.160", "H -3.016 1.742 -3.004", "H -3.186 2.482 -1.551", "H -3.083 0.337 0.045", "H -2.122 -1.014 0.032", "H 1.368 -0.756 -1.386", "H 2.479 1.550 2.010", "H 2.900 1.237 0.460", "H -1.124 -0.557 2.278", "H -0.193 0.450 3.220", "H 2.486 0.019 3.783", "H -0.059 -3.067 1.576", "H 4.057 -1.017 0.685", "H 1.490 -1.210 4.211", "H -0.542 0.869 1.647", "H 1.347 1.686 0.810", "H -2.193 3.123 -2.685", "H 3.002 -1.531 3.668", "H -0.258 -0.788 -3.738", "H -3.091 -0.637 -1.268", "H 0.034 -1.591 -0.962", "H 0.811 1.682 -3.556"], "intermediate 1": ["N -2.948 -0.430 -0.431", "Hf -1.325 0.900 -1.764", "N -3.097 2.490 -1.931", "N -1.328 1.958 0.377", "N -0.076 -0.876 -1.158", "Hf 1.096 -1.021 0.795", "N 3.368 -0.766 1.616", "N 1.241 -2.316 2.810", "N 2.240 0.548 -0.593", "F -0.823 -1.541 1.307", "O 1.952 -2.683 -0.039", "O -2.111 0.090 -3.468", "O 0.784 0.653 1.962", "O 0.148 1.931 -2.284", "H -3.372 -1.186 -0.974", "H -3.722 0.085 -0.004", "H -2.905 3.390 -1.482", "H -3.301 2.695 -2.913", "H -0.600 1.549 0.990", "H -2.208 1.914 0.898", "H 0.583 -1.005 -1.932", "H 3.645 -1.429 2.344", "H 4.048 -0.889 0.860", "H 2.044 -2.944 2.891", "H 1.245 -1.725 3.647", "H 1.580 1.094 -1.175", "H 2.702 -3.189 0.297", "H 1.443 1.313 2.209", "H 2.795 1.228 -0.068", "H 0.403 -2.898 2.875", "H 3.540 0.165 2.005", "H -3.975 2.150 -1.525", "H 2.888 0.092 -1.242", "H -2.421 -0.875 0.332", "H -1.099 2.950 0.283", "H -0.660 -1.716 -1.167", "H -1.773 0.293 -4.350"], "saddle 2": ["N 0.629 -3.390 -2.661", "Hf 0.854 -1.375 -1.338", "N 1.047 -0.433 -3.671", "N 3.104 -2.004 -1.819", "N 1.438 0.575 -0.781", "Hf -0.723 1.361 1.598", "N -2.463 0.260 2.776", "N -2.325 3.127 1.973", "N -0.232 2.127 3.836", "F 0.493 2.890 1.156", "O -1.800 0.994 -0.034", "O 0.890 -2.168 0.376", "O 0.378 -0.205 2.119", "O -1.187 -1.113 -1.649", "H 0.991 -4.212 -2.168", "H 1.107 -3.368 -3.566", "H 0.570 0.472 -3.708", "H 2.007 -0.257 -3.978", "H 3.293 -2.990 -1.616", "H 3.402 -1.849 -2.786", "H 1.481 1.386 -1.398", "H -3.388 0.691 2.697", "H -2.291 0.125 3.776", "H -1.904 4.044 1.798", "H -2.726 3.172 2.914", "H -0.826 1.763 4.586", "H 0.724 1.841 4.069", "H -0.355 -3.589 -2.862", "H -0.252 3.147 3.924", "H -3.115 3.045 1.327", "H -2.553 -0.679 2.377", "H 0.616 -1.007 -4.401", "H 1.965 0.805 0.061", "H -1.619 0.238 -0.650", "H 3.746 -1.464 -1.233", "H 0.584 -0.965 1.492", "H -1.559 -0.996 -2.534"], "the products' complex": ["N 2.536 -2.123 -1.857", "Hf 2.120 -0.450 -0.270", "N 0.396 -1.988 0.298", "N 3.374 -1.997 1.262", "N 1.464 0.446 1.760", "Hf -2.526 0.889 0.796", "N -0.837 2.428 0.115", "N -3.880 2.335 -0.807", "N -1.856 0.002 -1.290", "F -3.041 2.310 2.141", "O -4.202 -0.286 0.818", "O 0.992 0.615 -1.310", "O -1.301 -0.184 1.750", "O 3.966 0.385 -0.429", "H 3.236 -1.817 -2.539", "H 2.884 -3.003 -1.462", "H -0.317 -1.455 0.843", "H 0.665 -2.798 0.862", "H 2.803 -2.559 1.899", "H 3.964 -2.662 0.752", "H 0.432 0.296 1.866", "H -1.141 3.201 -0.482", "H -0.394 2.858 0.933", "H -3.351 3.039 -1.329", "H -4.380 1.781 -1.507", "H -0.832 0.136 -1.412", "H -2.313 0.411 -2.108", "H 1.696 -2.360 -2.394", "H -2.037 -1.005 -1.335", "H -4.596 2.848 -0.287", "H -0.094 1.918 -0.398", "H -0.084 -2.362 -0.525", "H 1.917 0.054 2.589", "H -5.039 -0.070 0.386", "H 4.012 -1.457 1.853", "H 1.628 1.457 1.793", "H 4.135 1.165 -0.975"]}, "run_times": ["search by a learned potential (OrbMol-v2) plus a model of solvation (37 atoms): 1,059 s on 32 vCPUs (AMD EPYC).", "convergence of saddles, with the descents to their ends, by B3LYP-D4 in C-PCM water, in PySCF, 4 runs (37 atoms): 1,508 to 3,065 s each on 16 vCPUs (AMD EPYC, Intel Xeon).", "relaxation of the lowest candidates by B3LYP-D4 in C-PCM water, in PySCF, 5 runs (37 atoms): 157 to 1,265 s each on 16 vCPUs (AMD EPYC, Intel Xeon).", "search by a learned potential (OrbMol-v2) plus a model of solvation, 7 runs (11 to 37 atoms): 81 to 2,186 s each on 16 vCPUs (AMD EPYC, Intel Xeon).", "vibrations by B3LYP-D4 in C-PCM water, in PySCF, 6 runs (37 atoms): 1,756 to 1,947 s each on 32 vCPUs (AMD EPYC, Intel Xeon).", "def2-TZVPD single points in PySCF, in four functionals in SMD water, and in ωB97M-V also in C-PCM and a vacuum, 9 runs (37 atoms): 1,215 to 2,238 s each on 8 vCPUs (AMD EPYC, Intel Xeon).", "relaxation of the lowest candidates by B3LYP-D4 in C-PCM water, in PySCF (22 atoms): 542 s on 8 vCPUs (AMD EPYC).", "vibrations by B3LYP-D4 in C-PCM water, in PySCF (22 atoms): 564 s on 16 vCPUs (AMD EPYC).", "relaxation of the lowest candidates by B3LYP-D4 in C-PCM water, in PySCF, 8 runs (2 to 15 atoms): 12 to 235 s each on 4 vCPUs (AMD EPYC, Intel Xeon).", "vibrations by B3LYP-D4 in C-PCM water, in PySCF, 4 runs (2 to 15 atoms): 7 to 311 s each on 4 vCPUs (AMD EPYC).", "search by a learned potential (OrbMol-v2) plus a model of solvation (2 atoms): 11 s on 4 vCPUs (AMD EPYC).", "def2-TZVPD single points in PySCF, in four functionals in SMD water, and in ωB97M-V also in C-PCM and a vacuum, 5 runs (2 to 22 atoms): 11 to 666 s each on 4 vCPUs (AMD EPYC, Intel Xeon)."]}